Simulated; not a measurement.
{"formula": "SrCuAs2O7", "space_group": "P2_1/c", "property": "relaxed structure and formation energy", "method": {"name": "r²SCAN", "program": "dft", "known_error": "On oxides and halides in our tests, it missed measured formation enthalpies by 0.07 eV per atom and volumes by 1% on average. Its competing phases and elements may have used any of our builds. Put on one zero, their energies agreed within 0.13 meV per atom in nine of ten, but about one magnetic run in fifty ended in another state."}, "notes": ["A learned potential took the relaxation's first steps, and DFT finished it. No distortion of lower symmetry was looked for, except any that an order of spins or orbitals brings, so the crystal may be unstable against one.", "The hull is built from a list of measured and predicted phases of these elements, in the same method. Most of those were relaxed by a learned potential and then loosely by DFT, which in a few left the potential's cell as it was.", "In our tests the cohesive energies of 22 transition metals missed by 0.4 eV per atom on average, and a compound carries its elements' errors in proportion.", "A label such as As1 counts that element's sites, in the structure's order.", "Our list of phases has no other structure of this formula, so none was compared.", "r²SCAN can choose the wrong magnetic order, or give one to a crystal that really has none."], "caution": "Some of these results are doubtful; see the notes after them.", "structure": {"cell": {"a": 5.603, "b": 8.278, "c": 13.851, "beta": 111.9}, "sites": [["Sr", "4e", 0.0055, 0.1608, 0.216], ["Cu", "4e", 0.3228, 0.6392, 0.6188], ["As", "4e", 0.3311, 0.1864, 0.0059], ["As", "4e", 0.4045, 0.0296, 0.6571], ["O", "4e", 0.0977, 0.1619, 0.8909], ["O", "4e", 0.1589, 0.0512, 0.6951], ["O", "4e", 0.2778, 0.0955, 0.1056], ["O", "4e", 0.3144, 0.1057, 0.5311], ["O", "4e", 0.3274, 0.627, 0.7655], ["O", "4e", 0.3604, 0.6508, 0.4819], ["O", "4e", 0.4961, 0.1599, 0.3472]], "relaxed_in": "r²SCAN", "before_relaxation": {"source": "a calculated one from the Materials Project", "space_group": "P2_1/c", "cell": {"a": 5.716, "b": 8.381, "c": 14.046, "beta": 111.76}, "sites": [["Sr", "4e", 0.0087, 0.1587, 0.2173], ["Cu", "4e", 0.325, 0.642, 0.6192], ["As", "4e", 0.3308, 0.1814, 0.0053], ["As", "4e", 0.404, 0.0332, 0.6571], ["O", "4e", 0.0987, 0.1593, 0.8895], ["O", "4e", 0.1582, 0.0537, 0.6953], ["O", "4e", 0.2783, 0.092, 0.1066], ["O", "4e", 0.3131, 0.1088, 0.5302], ["O", "4e", 0.3268, 0.6308, 0.7654], ["O", "4e", 0.3592, 0.6481, 0.482], ["O", "4e", 0.494, 0.1574, 0.3473]]}}, "values": {"formation_energy_eV_per_atom": -1.726, "energy_above_hull_meV_per_atom": 0, "cohesive_energy_eV_per_atom": 4.57, "band_gap_eV": 1.8, "gap_is_direct": true, "least_direct_gap_eV": 1.8, "density_g_per_cm3": 4.6, "volume_Å3_per_atom": 13.55, "magnetic_order": "antiferromagnetic", "kind_of_order_is_decided_in_this_method": true, "net_moment_μB_per_formula_unit": 0.0, "dimensions_of_bonding": 3, "is_polar": false, "nearest_neighbours_Å": {"As–O": 1.65, "Cu–O": 1.91, "Sr–O": 2.51}, "neighbours": {"Sr": "9 O at 2.51 to 3.00 Å", "Cu": "5 O (4 at 1.91 to 2.03 and 1 at 2.32 Å)", "As1 and As2": "4 O at 1.65 to 1.77 Å [AsO₄ tetrahedron, angles 103 to 119°]", "O1": "1 As at 1.65 Å, 1 Cu at 2.32 Å (As–O–Cu 119°) and 2 Sr at 2.71 and 3.00 Å", "O2": "1 As at 1.66 Å and 2 Sr at 2.51 and 2.59 Å", "O3, O6 and O7": "1 As at 1.67 to 1.70 Å, 1 Cu at 1.91 to 1.99 Å (As–O–Cu 112 to 132°) and 1 Sr at 2.59 to 2.74 Å", "O4": "2 As at 1.74 and 1.77 Å (122° apart)", "O5": "1 As at 1.69 Å, 1 Cu at 2.03 Å (As–O–Cu 110°) and 2 Sr at 2.64 and 2.91 Å"}, "shortest_distances_of_other_pairs_Å": {"Sr–Cu": 3.6}, "lowest_mixture_of_other_formulas": [{"formula": "SrAs2O6", "space_group": "P6_3/mcm", "share_of_atoms": 0.818, "formation_energy_eV_per_atom": -1.934, "structure_is_from": "the Materials Project"}, {"formula": "CuO", "space_group": "C2/c", "share_of_atoms": 0.182, "formation_energy_eV_per_atom": -0.771, "structure_is_from": "the Materials Project"}], "energy_above_that_mixture_meV_per_atom": -3}, "notes_on_the_results": {"notes": ["Through its 9 O, Sr shares faces with 2 Sr and 1 Cu, edges with 1 Cu and 1 As, and corners with 2 Cu and 7 As. Through its 5 O, Cu shares a face with 1 Sr, an edge with 1 Sr, and corners with 2 Sr and 5 As. Through its 4 O, As1 shares corners with 4 Sr, 3 Cu and 1 As (As–O–As 122°). Through its 4 O, As2 shares an edge with 1 Sr, and corners with 3 Sr, 2 Cu and 1 As (As–O–As 122°).", "The formation energy is relative to fcc Sr (ferromagnetic in r²SCAN, unlike the real metal; the moments lower that metal by about 8 meV per Sr atom), fcc Cu, black As (not its usual form) and O₂ molecules.", "The relaxed crystal is itself among the listed phases, one from the Materials Project, and the Materials Project or the COD lists a sample in its space group.", "The band gap is direct, at the zone-boundary point k = (0.5, 0.5, 0). Here k is in the reciprocal axes of the conventional cell.", "Without a U, the gap in r²SCAN of a compound with moments on an open d shell can be several times too narrow."]}, "run_times": {"relaxation_and_ground_state": ["The learned potential PET-MAD, first guess at the structure, which DFT may not use (44 atoms): 17 s on 4 vCPUs (AMD EPYC).", "r²SCAN single point, 19 runs (spin-polarised): from 15 s (44 atoms, 16 k-points, light settings) to 2.0 min (44 atoms, 72 k-points) on 16 vCPUs (AMD EPYC), summing to 11 min.", "r²SCAN single point (44 atoms, 16 k-points, light settings): 20 s on 4 vCPUs (Intel Xeon).", "r²SCAN relaxation (44 atoms, 16 k-points, spin-polarised, 7 steps): 38 s on 16 vCPUs (AMD EPYC).", "r²SCAN single point with band energies, 2 runs (44 atoms, 72 k-points, spin-polarised): 81 s (bands at 5 k-points) and 1.9 min (bands at 56 k-points) on 16 vCPUs (AMD EPYC).", "Together these used 4.0 vCPU-hours."]}}